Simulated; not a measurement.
{"formula": "Cu2ZnGeSe2S2", "space_group": "Pmn2_1", "property": "point defect", "of": {"defect": "Li on Zn's site"}, "method": {"name": "HSE06 supercell at one k-point, with the atoms held where r²SCAN left them after a search in PBEsol, and corrected for its size", "program": "VASP 6.6.1, with our DFT code for the band gap and the permittivities, and pydefect 0.10.1 for the correction"}, "notes": ["Charges from +1 to −1 were calculated, in a supercell of 64 atoms whose images lie 12.0 Å apart. There, at one mean-value k-point, away from Γ, VASP relaxed eight defect structures with PBEsol, and then, with r²SCAN, the best at each charge that the defect held. A relaxation stops, often at its first step in the second functional, once it is predicted to gain under 4 meV more in the first or 8 meV in the second, and that gain is counted. One that runs out of steps may have up to 50 meV left. The size correction (after Kumagai and Oba) uses a static permittivity of 10.4 to 11.2 by axis.", "Only the nearest neighbours are listed, so longer bonds may be left out.", "A shallow level's depth isn't the hybrid's own, since the model takes its mass and permittivity from the study in r²SCAN.", "The remaining notes are on the crystal's structure and ground state.", "r²SCAN puts Cu's and Ag's filled d levels too high, so such a compound's gap is typically 0.6 to 1.1 eV too narrow, and can close."], "caution": "Some of these results are doubtful; see the notes after them.", "values": {"host_band_gap_eV": 1.45, "stable_charges": [0, -1], "transition_levels": [{"charges": "0/-1", "above_valence_band_eV": 0.06, "below_conduction_band_eV": 1.4, "kind": "shallow acceptor"}]}, "structure": {"cell": {"a": 7.672, "b": 6.646, "c": 6.309}, "sites": [["Cu", "4b", 0.249, 0.1895, 0], ["Zn", "2a", 0, 0.3541, 0.485], ["Ge", "2a", 0, 0.6616, 0.9889], ["Se", "4b", 0.2479, 0.8385, 0.1195], ["S", "2a", 0, 0.3431, 0.1126], ["S", "2a", 0, 0.6768, 0.6288]], "relaxed_in": "r²SCAN", "starting_structure": "a calculated one from the Materials Project"}, "ground_state": {"method": "r²SCAN", "program": "our DFT code", "energy_above_hull_meV_per_atom": 7, "magnetic_order": "none"}, "notes_on_the_results": {"notes": ["VASP then ran HSE06 on two of the defect's structures and on the perfect cell, with the atoms held. Those are the states that were stable in r²SCAN or might become so, and the hybrid hasn't tested any other charge. The valence-band top is the perfect cell's highest level, moved by r²SCAN's step from its k-point to the true top, and the gap of 1.5 eV is HSE06's by our DFT code.", "As the Fermi level rises through the gap, the defect's charge goes from 0 to −1. (0/−1) is shallow: no deeper state of its hole was found, and a hydrogen-like model with a calculated band mass of 0.5 free-electron masses binds it by roughly 0.057 eV. No positive state was found to be stable in the gap.", "Counting from the valence-band top, the study from r²SCAN's energies, in the same gap, has (0/−1) shallow, about 0.057 eV from the valence-band top by a hydrogen-like model.", "At a charge of −1, it has 2 S at 2.38 Å and 2 Se at 2.52 Å, where Zn had 2 S at 2.34 Å and 2 Se at 2.47 Å.", "In HSE06 some of the charge is in a band at a charge of 0, so that state is left out.", "These further numbers aren't settled. A state at a charge of 0 isn't counted, since some of the charge is in a band. If it is counted, then by HSE06's own states, at 0 and −1, (0/−1) lies 0.14 eV above the valence-band top. The energy of so spread a hole depends on the cell. At its one k-point, the perfect crystal's highest filled level lies 0.16 eV below the valence-band top, and the hole gains up to 0.10 eV by exchange with itself.", "The remaining notes are on the crystal's structure and ground state.", "Learned potentials relaxed some other structures of this formula and put them higher, and DFT didn't calculate them, so one may still be lower."], "on_the_method": {"known_error": "Only two deep acceptors' levels were checked, which were 0.06 and 0.13 eV deeper than measured."}}, "run_times": {"this_property": ["Our DFT code, r²SCAN single point (16 atoms, 36 k-points): 24 s on 4 vCPUs (Intel Xeon Platinum 8488C).", "Our DFT code, HSE06 single point (16 atoms, 54 k-points): 2.1 min on 16 vCPUs (Intel Xeon).", "Our DFT code, r²SCAN single point with band energies (16 atoms, 64 k-points, bands at 4 k-points): 47 s on 4 vCPUs (Intel Xeon Platinum 8259CL).", "Our DFT code, r²SCAN DFPT Γ-point phonons, permittivity and Born charges with their ground state (16 atoms, 120 k-points, further k-points of its own for the field's response): 3.0 min on 16 vCPUs (AMD EPYC).", "pydefect, finite-size charge corrections, 8 runs: 2 to 3 s each on 4 vCPUs (AMD EPYC), summing to 22 s.", "Its runs, timed or not, include those on the perfect crystal, and the semilocal search for the defect's structures."]}}